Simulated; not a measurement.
{"property": "core-level binding energies and their shifts (XPS)", "surface": "bare Cu(111)", "species": "What this step leaves on the surface.", "step": "Dissociative adsorption, on bare Cu(111): O₂ dissociates at its O–O bond", "equation": "O₂ → O* + O*", "notation": "A star marks what is bound to the surface.", "molecules": ["O₂, oxygen"], "structure_from": "r²SCAN+rVV10 in our DFT code relaxed it, after a search with a learned potential. In that functional the step's energy is -3.61 eV, where a negative one is downhill. That doesn't show that the step occurs, and the product may have lower forms.", "series": ["Core levels after a step on several surfaces: O₂ dissociates at its O–O bond, changing the surface"], "slab": "The slab was cut from the bulk crystal, with 4 atomic layers. The lowest 2 are held at the bulk's places. Here its cell has 64 Cu and 2 O in all, on 0.88 nm², which makes 1.14 of the added species per nm².", "definition": "A binding energy is the energy that takes one electron out of that atom's core shell, with the other electrons relaxed and the nuclei held, as in the main line of an X-ray photoelectron spectrum (XPS). It counts from the Fermi level. For a shift from a gas, the clean face's work function is added. A shift is this line less the other, so that a positive one is a higher binding energy. Its initial-state part is the change in the depth of the shell's Kohn–Sham level without a hole, and its final-state part is the rest, which is negative where the hole is better screened. Satellites, multiplets and vibrations are left out.", "method": "Plane-wave PAW DFT in VASP 6.6.1, in r²SCAN, RPBE and PBEsol, all on that one structure, with a cutoff of 450 eV, real-space projectors, Gaussian smearing of 0.15 eV, a shifted 4×4 mesh, and the Coulomb kernel cut off across the vacuum. The PAW files are Cu and O. Each energy is the difference of two self-consistent total energies, with and without the hole (ΔSCF). The hole is spherical and has no spin, and the rest of the core is frozen. The runs have no spin. The electron goes to the Fermi level. Our own classical correction, for a charge and its mirror image with the calculated dipole, takes out the repulsion of the hole's periodic images. Charges are Bader's, from critic2, and count the hole's own. They're only a rough guide to a shift, since a hole makes its atom's basin swell, and the border between two atoms of one element moves easily. So a species' gain of Bader electrons overstates what the hole draws from the slab, most of all where its atom is bonded to the surface. A bond here is a distance within about 0.4 Å of the sum of two covalent radii.", "scale": "The calculation gives only differences, so each functional is made to match one measured line of each element, which no shift depends on: O 1s at 539.9 eV in H2O gas (as given by Ozaki et al., 2016); Cu 2p3/2 at 932.7 eV from the Fermi level in copper (as given by the X-Ray Data Booklet).", "known_errors": "Our lab check was on faces of metals, clean and with atoms or small molecules. r²SCAN missed 19 measured shifts of the substrate's own top atoms by 0.07 eV on average, or 20% of their mean size (RPBE by 0.06 eV and PBEsol by 0.06 eV), and by 0.1 at most, and had the right sign in 15 of the 15 of 0.2 eV or more. It missed 34 binding energies by 0.20 eV on average, or 0.05% (RPBE by 0.26 eV and PBEsol by 0.27 eV), and by 0.7 at most. In a change of those from one species or surface to another it missed by 0.29 eV, or 23% of the changes' mean size. That met our own marks. On the molecules by which we chose the PAW files, r²SCAN's shifts differed on average from those of all-electron PySCF, whose whole core relaxes, by 0.03 eV for O (2%; 8 molecules; 0.05 eV in the final-state part alone) and 0.09 eV for Cu (16%; 3 molecules; 0.10 eV in the final-state part alone). In tests on Al, Cu or Ru, a line moved by 0.02 eV on average and 0.07 at most with the holes twice as far apart, at the same coverage (6 holes, in PBEsol); by 0.01 eV on average and 0.02 at most with a finer k-mesh (6 holes, in PBEsol); by 0.04 eV on average and 0.14 at most with a cutoff of 600 eV and exact projectors (6 holes, in r²SCAN). At the top of a tall species the holes' distance moved one by 0.11 eV. No thicker slab of a metal was tested. No shift of a surface species from a free molecule was checked against measurements, and such a one also has the error of the face's vacuum level. The lines are for this coverage, and include the field of the species in the other cells. In three PBEsol tests outside metals, a quarter of the coverage moved a line by 0.14 to 0.37 eV, or 14 to 27% of the species' change to the vacuum level. A line also depends on its structure: bonds 0.02 Å shorter moved one molecule's Hf 4f by 0.22 eV.", "substrate": {"about": "Its own lines are of a hole in a supercell of 64 atoms of the bulk crystal, at the slab's calculated lattice. The scales' crystals have lattices of their own, so even a pure metal's line can differ a little from the one that sets its scale.", "binding_energy_eV": {"Cu 2p3/2": {"r²SCAN": 932.8, "RPBE": 932.81, "PBEsol": 932.81}}, "clean_face's_work_function_eV": {"r²SCAN": 4.85, "RPBE": 4.61, "PBEsol": 4.92}, "work_function_with_the_species_in_r²SCAN_eV": 5.21}, "lines": [{"line": "O 1s", "atom": "O1", "which_is": "O, bonded to 3 Cu of the surface", "atoms_like_it_with_itself": 2, "bond_lengths_ang": {"surface Cu": [1.8, 1.87, 1.87]}, "height_over_the_clean_face's_outermost_heavy_atom_ang": 1.3, "binding_energy_eV": {"r²SCAN": 528.99, "RPBE": 529.12, "PBEsol": 529.33}, "shifts": [{"from": "free H2O's O bonded to 2 H", "eV": {"r²SCAN": -6.06, "RPBE": -6.17, "PBEsol": -5.65}, "initial-state_part_in_r²SCAN_eV": 0.25, "final-state_part_in_r²SCAN_eV": -6.31}], "in_r²SCAN": {"bader_charge_without_and_with_the_hole_e": [-0.99, -0.72], "species'_gain_of_bader_electrons_with_the_hole": 0.72, "correction_for_the_hole's_images_already_included_eV": 0.0}}, {"line": "Cu 2p3/2", "atom": "Cu2", "which_is": "surface Cu bonded to 6 Cu, and to 2 O of the species", "atoms_like_it_with_itself": 1, "bond_lengths_ang": {"Cu": [2.7, 2.7, 2.75, 2.76, 2.79, 2.8], "species O": [1.8, 1.81]}, "height_over_the_clean_face's_outermost_heavy_atom_ang": 1.0, "binding_energy_eV": {"r²SCAN": 932.16, "RPBE": 932.2, "PBEsol": 932.21}, "shifts": [{"from": "the substrate's own line", "eV": {"r²SCAN": -0.64, "RPBE": -0.61, "PBEsol": -0.6}, "initial-state_part_in_r²SCAN_eV": -0.33, "final-state_part_in_r²SCAN_eV": -0.31}], "in_r²SCAN": {"bader_charge_without_and_with_the_hole_e": [0.65, 1.11], "correction_for_the_hole's_images_already_included_eV": 0.0}}, {"line": "Cu 2p3/2", "atom": "Cu3", "which_is": "surface Cu bonded to 9 Cu, and to O of the species", "atoms_like_it_with_itself": 4, "bond_lengths_ang": {"Cu": "2.46 to 2.70", "species O": [1.87]}, "height_over_the_clean_face's_outermost_heavy_atom_ang": 0.1, "binding_energy_eV": {"r²SCAN": 932.38, "RPBE": 932.41, "PBEsol": 932.42}, "shifts": [{"from": "the substrate's own line", "eV": {"r²SCAN": -0.43, "RPBE": -0.4, "PBEsol": -0.39}, "initial-state_part_in_r²SCAN_eV": -0.15, "final-state_part_in_r²SCAN_eV": -0.28}], "in_r²SCAN": {"bader_charge_without_and_with_the_hole_e": [0.23, 0.71], "correction_for_the_hole's_images_already_included_eV": 0.0}}], "agreement_of_the_functionals": {"shifts_whose_sign_they_agree_on": 3, "shifts_whose_sign_they_disagree_on": 0, "their_mean_span": "0.20 eV, or 8% of the shifts' mean size"}, "clean_face's_top_atoms'_binding_energies_in_r²SCAN_eV": ["Cu bonded to 9 Cu, 0.0 Å deep: 932.48", "Cu bonded to 12 Cu, 2.0 Å deep: 932.77"], "structure": {"about": "In Å, with z along the outward normal. The atoms with lines are numbered, and the rest of the species and the slab's nearest atoms follow.", "cell_ang": [[10.07, 0.0, 0.0], [-5.035, 8.721, 0.0], [0.0, 0.0, 18.0]], "atoms": ["O1 0.00 0.00 0.00", "Cu2 0.01 -1.78 -0.23", "Cu3 -1.33 -3.91 -1.22", "O 0.00 -3.57 0.03", "Cu -1.33 0.47 -1.23", "Cu 1.34 -3.92 -1.23", "Cu 1.33 0.46 -1.22", "Cu -3.79 -3.91 -1.30", "Cu -2.52 -6.09 -1.31", "Cu -2.50 -3.19 -3.31", "Cu -2.54 -1.73 -1.29", "Cu -1.25 -5.35 -3.32", "Cu 0.00 -3.17 -3.29", "Cu 0.00 -6.12 -1.29", "Cu 2.55 -1.73 -1.29", "Cu -5.03 -6.06 -1.30", "Cu 1.25 -1.02 -3.30", "Cu -1.24 -1.02 -3.30", "Cu -5.03 -7.57 -3.30", "Cu -3.78 -5.37 -3.33"]}, "run_times": ["the ground state of a slab in VASP, in PBEsol and then RPBE and then r²SCAN (66 atoms): 1,315 s on 16 vCPUs (Intel Xeon).", "a core hole of a slab in VASP, in PBEsol and then RPBE and then r²SCAN, 3 runs (66 atoms): 1,181 to 1,395 s each on 16 vCPUs (AMD EPYC)."]}